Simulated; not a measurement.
{"material": "amorphous SiO₂/largely crystalline HfO₂ with an oxide layer of 75% Zr and 25% Lu", "family": "dipole layers between amorphous silica and largely crystalline hafnia", "design": {"dopant": "Zr", "codopant": "Lu", "share": 25}, "added_cations_1e14_per_cm2": {"Lu": 1.81, "Zr": 5.44}, "method": "Learned potentials made this structure. NEP89 quenched the two films, and PET-MAD relaxed them, and then, with every mass set to 25 u, melted the middle of the stack at 5000 K, held it at 3200 K for 4.5 ps, cooled it to 1400 K in 9 ps and then to 100 K, and relaxed it. r²SCAN at 500 eV (PAW, Γ point, dipole correction) then relaxed it for up to 12 steps, towards 0.12 eV/Å. Atoms tagged 0 stayed where the potentials put them, and those tagged 2 moved as one body. The undoped stacks' and crystalline oxides' values were calculated beforehand in the DFT code, with the same PAW files. A threshold shift is the vacuum step of a blank, which is the same stack with a layer of HfO₂, less this stack's.", "check_against_measurements": "This method missed its check: for six elements, differences between mean shifts were 0.32 V off, where 0.25 was allowed and predicting no change gives 0.44. That supports a large change's direction, and not its size. The other quantities are unchecked. No measured shift was compared for Lu. No measured shift was compared for Zr.", "limits": "There is no silicon channel, gate metal or fixed charge, and the layer was put at the interface by hand. The potentials have no explicit long-range electrostatics. PET-MAD's energies favour large dipoles more than r²SCAN's do, so it probably exaggerates differences between layers. The slab's free faces can set its gap. The melt's height is fixed by an assumed volume for each oxide, which the added thickness mostly repeats.", "note": "This is one small glass. Its step scatters from glass to glass by 0.6 to 1.2 V, depending on the layer, so only the mean of many is a prediction. A state's shares are as the DFT code divides it among the atoms, and another division would give other shares.", "zero_of_the_shifts": "The blank only adds HfO₂ to HfO₂, which should shift nothing, yet its vacuum step lies 0.26 ± 0.05 V from that of the stack with no layer, for an unknown cause. So the zero of these shifts is unsure by about that much, and those from the blank were mostly more negative than the measured ones. This layer's mean shift is negative from the blank and positive from the stack with no layer, so the calculation doesn't show which way it moves a threshold.", "threshold_shift_of_all_cells_V": {"mean": -0.093, "standard_error": 0.061, "cells": 127, "mean_from_the_stack_with_no_layer": 0.165}, "r2SCAN": {"vacuum_step_hafnia_less_silica_eV": -0.099, "slab_gap_eV": 3.454, "highest_filled_state_shares": {"Si": 0.0, "O": 0.95, "Hf": 0.04, "Zr": 0.0, "Lu": 0.0}, "lowest_empty_state_shares": {"Si": 0.46, "O": 0.53, "Hf": 0.0, "Zr": 0.01, "Lu": 0.0}, "threshold_shift_V": -1.818, "largest_force_left_eV_per_angstrom": 0.116, "dopants": {"Lu": {"effective_coordination_number": 5.15, "oxygen_bond_angstrom": 2.189, "share_of_its_oxygens_on_Si": 0.36, "share_of_its_oxygens_on_Hf": 0.64}, "Zr": {"effective_coordination_number": 5.04, "oxygen_bond_angstrom": 2.069, "share_of_its_oxygens_on_Si": 0.52, "share_of_its_oxygens_on_Hf": 0.48}}, "Si_O_Si_bridges": 39, "oxygens_on_one_Si": 17, "O_O_bonds": 0}, "structure_from_the_learned_potentials": {"cell_angstrom": [10.5, 10.5, 29.0], "elements": "Si Si O O Si O Si O O O O O Si O O O Si O O O O Si O O Si O O O O O Si O O O O O O Si O O Si O O O Si O O O O O O Si O Si O O O Si O Si Si O Si Si Si Si Si O Si O Si O O O O Hf O Hf O O Hf O O Hf Hf Hf O Hf Hf O Hf O O O O O O O O Hf Hf O O O Hf Hf O Hf O O O O O Hf O O Hf Hf O O O Hf O O O O O Hf O O O Hf Hf O O O O Hf Hf Hf O O O O O O O O Zr Lu O O O Zr O O O O O Lu Zr Zr Zr Zr O O O", "tags": "11101100101010010100111100111001100011101110011100100000011110100000011022212222111112112111122221212221221222112112221111211121112221221121212111111111111111111111111", "positions_angstrom": [[8.626, 8.422, 11.353], [0.193, 4.31, 14.262], [9.212, 7.549, 10.047], [8.092, 8.083, 7.672], [0.224, 2.798, 9.023], [7.022, 8.122, 11.416], [3.524, 4.917, 7.698], [3.116, 3.634, 6.753], [2.387, 9.3, 10.458], [4.098, 6.416, 5.206], [3.088, 2.74, 10.832], [0.769, 2.7, 5.777], [5.678, 7.964, 15.285], [2.774, 8.664, 6.176], [2.64, 6.227, 7.339], [7.616, 1.387, 9.574], [5.498, 5.743, 5.838], [0.813, 4.018, 9.934], [1.29, 6.825, 5.25], [4.812, 10.078, 5.77], [4.494, 7.3, 12.232], [2.375, 4.196, 10.472], [5.921, 9.158, 14.202], [4.375, 0.41, 10.605], [6.309, 0.128, 5.964], [5.06, 5.32, 7.345], [3.488, 0.324, 13.206], [2.449, 5.276, 11.633], [3.343, 4.677, 9.253], [6.863, 2.955, 7.407], [2.055, 2.389, 6.733], [5.174, 2.261, 9.064], [6.254, 8.565, 16.733], [10.346, 6.828, 7.591], [1.585, 2.335, 8.291], [8.13, 5.674, 8.685], [0.341, 0.006, 13.023], [7.076, 3.118, 11.937], [7.528, 3.917, 10.519], [6.619, 6.899, 5.782], [8.75, 1.047, 10.631], [10.112, 1.693, 10.054], [4.882, 8.462, 9.866], [3.594, 10.123, 8.205], [2.75, 7.057, 5.945], [8.856, 9.992, 10.933], [5.927, 6.096, 10.301], [5.635, 2.52, 11.579], [6.418, 1.572, 5.205], [9.166, 7.465, 5.35], [9.004, 10.212, 15.098], [3.431, 10.082, 6.599], [10.021, 4.987, 5.84], [7.791, 7.989, 6.065], [2.642, 0.963, 6.235], [6.151, 4.342, 5.231], [6.517, 0.387, 7.549], [4.512, 3.543, 14.877], [9.359, 8.121, 12.747], [3.78, 9.656, 9.739], [4.509, 2.013, 10.535], [9.66, 3.036, 7.76], [7.144, 5.259, 9.833], [9.029, 7.041, 8.512], [10.364, 6.546, 5.98], [6.956, 3.012, 5.774], [6.589, 1.735, 8.435], [8.534, 3.008, 5.378], [9.867, 3.431, 6.185], [7.211, 4.17, 13.096], [5.528, 7.569, 11.065], [7.341, 9.453, 5.512], [5.977, 7.344, 23.789], [8.369, 9.093, 21.782], [3.17, 0.344, 23.736], [5.006, 0.34, 17.75], [5.648, 2.094, 21.978], [9.786, 0.34, 22.267], [5.976, 0.344, 23.789], [3.12, 9.095, 21.779], [0.497, 2.09, 19.635], [6.861, 6.01, 18.995], [4.246, 4.843, 13.955], [1.949, 1.621, 16.26], [8.685, 5.365, 19.576], [7.121, 9.093, 23.366], [6.231, 0.675, 16.221], [7.674, 1.587, 19.637], [4.535, 7.344, 22.262], [9.937, 5.519, 17.964], [9.37, 3.32, 16.76], [4.348, 5.658, 18.151], [1.784, 7.068, 19.337], [5.648, 5.593, 21.977], [3.119, 2.095, 21.78], [0.728, 0.341, 23.792], [3.119, 5.597, 21.78], [3.183, 1.507, 17.85], [8.418, 3.845, 23.741], [5.933, 4.227, 18.252], [1.873, 5.591, 23.367], [5.977, 3.845, 23.791], [0.398, 9.092, 21.979], [3.728, 0.046, 15.96], [7.122, 5.593, 23.367], [1.872, 2.092, 23.367], [0.732, 7.788, 15.999], [7.122, 2.093, 23.367], [0.727, 3.842, 23.795], [3.168, 3.844, 23.735], [0.513, 2.232, 17.642], [1.399, 9.17, 18.092], [8.369, 2.095, 21.783], [2.702, 9.208, 19.689], [2.071, 3.599, 19.577], [3.169, 7.344, 23.738], [9.785, 7.342, 22.267], [4.536, 3.845, 22.263], [5.485, 2.182, 18.617], [9.863, 3.736, 20.178], [7.378, 3.58, 19.593], [3.016, 5.534, 19.679], [0.397, 5.592, 21.98], [1.278, 10.343, 15.502], [3.148, 2.859, 15.368], [9.6, 7.143, 20.022], [0.396, 2.092, 21.982], [3.588, 2.161, 19.71], [4.531, 3.971, 20.146], [1.846, 0.66, 19.968], [0.729, 7.342, 23.792], [1.874, 9.09, 23.366], [9.785, 3.841, 22.268], [0.463, 2.925, 15.283], [8.418, 7.344, 23.742], [8.418, 0.342, 23.74], [4.329, 0.217, 20.06], [0.009, 7.497, 18.18], [4.536, 0.345, 22.264], [2.466, 8.857, 16.344], [5.647, 9.095, 21.976], [9.517, 0.765, 20.099], [8.369, 5.596, 21.782], [9.027, 8.714, 17.633], [9.42, 4.958, 15.125], [1.851, 8.192, 13.493], [1.408, 5.342, 14.206], [10.243, 3.502, 12.961], [7.297, 4.754, 15.053], [5.507, 7.488, 18.51], [3.906, 9.038, 18.045], [5.49, 4.052, 16.106], [5.394, 2.388, 14.148], [2.989, 6.225, 13.306], [8.488, 1.674, 17.798], [4.202, 7.413, 20.185], [6.55, 6.606, 15.007], [6.797, 10.386, 18.764], [8.317, 2.621, 15.245], [9.592, 1.672, 13.844], [2.098, 9.813, 12.385], [5.035, 0.444, 14.468], [10.381, 8.893, 14.412], [7.98, 10.2, 16.929], [4.029, 7.685, 15.436], [8.184, 1.838, 12.005], [7.686, 4.407, 17.109]]}, "structure_after_r2SCAN": {"cell_angstrom": [10.5, 10.5, 29.0], "elements": "Si Si O O Si O Si O O O O O Si O O O Si O O O O Si O O Si O O O O O Si O O O O O O Si O O Si O O O Si O O O O O O Si O Si O O O Si O Si Si O Si Si Si Si Si O Si O Si O O O O Hf O Hf O O Hf O O Hf Hf Hf O Hf Hf O Hf O O O O O O O O Hf Hf O O O Hf Hf O Hf O O O O O Hf O O Hf Hf O O O Hf O O O O O Hf O O O Hf Hf O O O O Hf Hf Hf O O O O O O O O Zr Lu O O O Zr O O O O O Lu Zr Zr Zr Zr O O O", "tags": "11101100101010010100111100111001100011101110011100100000011110100000011022212222111112112111122221212221221222112112221111211121112221221121212111111111111111111111111", "positions_angstrom": [[8.659, 8.378, 11.342], [0.385, 4.086, 14.252], [9.266, 7.552, 10.025], [8.092, 8.083, 7.672], [0.227, 2.794, 9.028], [7.06, 8.06, 11.379], [3.524, 4.917, 7.698], [3.116, 3.634, 6.753], [2.448, 9.227, 10.437], [4.098, 6.416, 5.206], [3.087, 2.691, 10.801], [0.769, 2.7, 5.777], [5.768, 7.674, 15.225], [2.774, 8.664, 6.176], [2.64, 6.227, 7.339], [7.607, 1.362, 9.571], [5.498, 5.743, 5.838], [0.818, 4.002, 9.944], [1.29, 6.825, 5.25], [4.812, 10.078, 5.77], [4.534, 7.235, 12.203], [2.389, 4.16, 10.481], [6.028, 8.86, 14.139], [4.439, 0.384, 10.573], [6.309, 0.128, 5.964], [5.06, 5.32, 7.345], [3.596, 0.12, 13.173], [2.51, 5.214, 11.652], [3.334, 4.657, 9.244], [6.863, 2.955, 7.407], [2.055, 2.389, 6.733], [5.164, 2.255, 9.028], [6.206, 8.324, 16.701], [10.346, 6.828, 7.591], [1.585, 2.335, 8.291], [8.13, 5.674, 8.685], [0.464, -0.18, 13.022], [7.098, 3.065, 11.953], [7.601, 3.9, 10.554], [6.619, 6.899, 5.782], [8.752, 1.011, 10.612], [10.106, 1.661, 10.022], [4.936, 8.434, 9.836], [3.594, 10.123, 8.205], [2.75, 7.057, 5.945], [8.87, 9.962, 10.945], [5.936, 6.037, 10.281], [5.646, 2.563, 11.51], [6.418, 1.572, 5.205], [9.166, 7.465, 5.35], [9.118, 10.073, 15.036], [3.431, 10.082, 6.599], [10.021, 4.987, 5.84], [7.791, 7.989, 6.065], [2.642, 0.963, 6.235], [6.151, 4.342, 5.231], [6.517, 0.387, 7.549], [4.74, 3.231, 14.749], [9.403, 8.031, 12.716], [3.827, 9.625, 9.729], [4.518, 1.994, 10.508], [9.66, 3.036, 7.76], [7.162, 5.204, 9.829], [9.029, 7.041, 8.512], [10.364, 6.546, 5.98], [6.956, 3.012, 5.774], [6.589, 1.735, 8.435], [8.534, 3.008, 5.378], [9.867, 3.431, 6.185], [7.296, 4.089, 13.126], [5.56, 7.515, 11.032], [7.341, 9.453, 5.512], [6.046, 6.878, 23.653], [8.439, 8.626, 21.646], [3.239, -0.123, 23.6], [5.119, -0.137, 17.642], [5.717, 1.627, 21.842], [9.856, -0.127, 22.131], [6.046, -0.122, 23.653], [3.189, 8.628, 21.643], [0.576, 1.608, 19.508], [6.892, 5.611, 18.935], [4.386, 4.538, 13.867], [2.112, 1.283, 16.134], [8.721, 4.911, 19.43], [7.19, 8.626, 23.23], [6.364, 0.367, 16.141], [7.78, 1.224, 19.564], [4.604, 6.877, 22.126], [10.114, 5.029, 17.846], [9.611, 3.062, 16.768], [4.388, 5.191, 18.019], [1.832, 6.595, 19.183], [5.717, 5.126, 21.841], [3.188, 1.628, 21.644], [0.797, -0.126, 23.656], [3.188, 5.13, 21.644], [3.275, 1.037, 17.731], [8.487, 3.378, 23.605], [5.993, 3.796, 18.18], [1.942, 5.124, 23.231], [6.046, 3.378, 23.655], [0.467, 8.626, 21.843], [3.873, -0.384, 15.844], [7.191, 5.126, 23.231], [1.942, 1.625, 23.231], [0.82, 7.43, 15.892], [7.191, 1.626, 23.231], [0.796, 3.375, 23.659], [3.237, 3.377, 23.599], [0.679, 1.824, 17.518], [1.431, 8.729, 18.004], [8.438, 1.628, 21.647], [2.753, 8.758, 19.582], [2.142, 3.133, 19.464], [3.238, 6.877, 23.602], [9.854, 6.875, 22.131], [4.605, 3.378, 22.127], [5.551, 1.756, 18.484], [9.888, 3.242, 20.012], [7.373, 3.186, 19.584], [3.053, 5.066, 19.552], [0.466, 5.125, 21.844], [1.382, 10.004, 15.477], [3.435, 2.446, 15.277], [9.632, 6.7, 19.837], [0.466, 1.625, 21.846], [3.677, 1.705, 19.581], [4.595, 3.531, 20.009], [1.936, 0.198, 19.848], [0.798, 6.875, 23.656], [1.943, 8.624, 23.23], [9.854, 3.374, 22.132], [0.659, 2.676, 15.219], [8.487, 6.877, 23.606], [8.488, -0.124, 23.604], [4.419, -0.248, 19.91], [0.072, 7.071, 18.034], [4.606, -0.122, 22.128], [2.538, 8.484, 16.258], [5.717, 8.628, 21.84], [9.605, 0.294, 19.98], [8.438, 5.129, 21.646], [9.115, 8.31, 17.35], [9.632, 4.748, 15.136], [1.933, 7.971, 13.539], [1.62, 5.09, 14.25], [10.398, 3.328, 12.933], [7.535, 4.506, 15.106], [5.511, 7.017, 18.378], [3.927, 8.593, 17.93], [5.7, 3.729, 15.997], [5.64, 2.091, 13.994], [3.168, 6.04, 13.377], [8.656, 1.373, 17.749], [4.243, 6.948, 20.054], [6.702, 6.349, 15.058], [6.95, 10.046, 18.665], [8.49, 2.468, 15.215], [9.68, 1.488, 13.773], [2.2, 9.577, 12.407], [5.178, 0.167, 14.402], [10.452, 8.682, 14.416], [8.121, 9.937, 16.87], [4.125, 7.292, 15.269], [8.198, 1.779, 11.993], [7.861, 4.07, 17.185]]}, "run_times": ["melt and quench of 2 cells with the learned potential PET-MAD, 64 runs (167 atoms): 2,313 to 8,141 s each on 4 vCPUs (AMD EPYC, Intel Xeon).", "r²SCAN relaxation, 128 runs (167 atoms): 123 to 738 s each on 16 vCPUs (AMD EPYC, Intel Xeon).", "HSE06 single point, 4 runs (167 atoms): 659 to 696 s each on 16 vCPUs (AMD EPYC)."]}